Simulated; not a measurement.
{"formula": "K3AuH4", "space_group": "Pmmn", "property": "spin–orbit splittings at the band edges", "method": {"name": "r²SCAN with spin–orbit coupling", "program": "dft", "known_error": "In our tests on 11 semiconductors with no atom heavier than tellurium, r²SCAN's split-off energies were typically 5% under the measured ones (in Carrier and Wei, arXiv:cond-mat/0403409), while its gaps are usually too narrow, and its spin splittings have had only one test against measurement (Sakano et al., arXiv:1205.3005)."}, "notes": ["The bands, and so the gap, were made self-consistent with spin–orbit coupling, with no atom moved.", "The crystal has an inversion, which with time reversal keeps every level twofold, so no band's spins are split.", "Coordinates of k are in the reciprocal axes of the conventional cell.", "The remaining notes are on the crystal's structure and ground state.", "The gap in r²SCAN is typically 20 to 30% too narrow, by our tests."], "values": {"r²SCAN_gap_without_the_coupling_eV": 2.56, "r²SCAN_gap_with_the_coupling_eV": 2.5, "valence_top_at": "near k = (0.12, 0, 0)", "conduction_bottom_at": "near k = (0.35, 0, 0.5)", "valence_spin_splitting_meV": 0, "valence_spin_splitting_coefficient_α_eV_Å": 0, "conduction_spin_splitting_meV": 0, "conduction_spin_splitting_coefficient_α_eV_Å": 0}, "structure": {"origin_choice": 2, "cell": {"a": 5.808, "b": 8.596, "c": 5.92}, "sites": [["K", "2a", 0.25, 0.25, 0.1406], ["K", "4e", 0.25, -0.0003, 0.689], ["Au", "2b", 0.25, 0.75, 0.2471], ["H", "4e", 0.25, 0.5629, 0.1567], ["H", "4f", 0.5162, 0.25, 0.5354]], "relaxed_in": "r²SCAN", "starting_structure": "a calculated one from the Alexandria database"}, "ground_state": {"method": "r²SCAN", "program": "dft", "energy_above_hull_meV_per_atom": 29, "magnetic_order": "none"}, "notes_on_the_results": {"notes": ["Without the coupling, neither edge is a threefold level that lies clear of the other bands, so no split-off energy is given."]}, "run_times": {"this_property": ["r²SCAN+SOC single point with band energies (16 atoms, 36 k-points, with a search for the band edges over many further k-points): 7 s on 16 vCPUs (AMD EPYC)."]}}